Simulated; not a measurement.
{"material": "amorphous Zr₆₇Hf₃₃ oxynitride with 38% N", "family": "amorphous high-κ oxides", "design": {"base": "Zr", "second": "Hf", "second_percent": 33, "third": null, "third_percent": 0, "fourth": null, "fourth_percent": 0, "nitrogen": 38}, "nominal_atomic_percent": {"Hf": 12.31, "N": 23.82, "O": 38.87, "Zr": 24.99}, "method": "One cell of this glass, which learned potentials quenched from the melt and DFT then relaxed. One cell's values scatter about the glass's. Springs kept the hot anions from pairing. So fast a quench leaves more disorder than a real glass has, and the composition may really crystallise or unmix. VASP then calculated the cells in r²SCAN+rVV10 at one k-point, without spin. A cell counts as relaxed if no force is over 0.15 eV/Å. A learned potential proposes how the ions follow a strain or a field, and directions in which it slides are pinned. That can leave one cell's modulus a fifth too high. The moduli are Voigt's averages, an upper bound. Neighbours are counted within 1.32 times the cation's usual distance to its three nearest anions, and their means are over the cations. The mean bond length averages each kind of bond's median. The formation energy is from the elements' crystals and molecules, whose runs had their own cutoff and k-meshes, with no correction. The electrons' responses are plain r²SCAN's. The spectrum is of independent electrons on a finer mesh, with the empty bands raised by HSE06's shift. Tauc's line is fitted where α is 30,000 to 200,000 per cm, and no gap is given where it ends well below the cells' lowest transitions. The index is at 633 nm, from ε∞ in a finite field, with that spectrum's dispersion.", "check_against_measurements": {"summary": "Against measurements on dense films and bulk glasses of oxides and oxynitrides, this method's mean error, and its root-mean-square error in a change, were: density 1% low and 5% (45 cases); Young's modulus 18% low and 21% (29 cases); index 1% high and 3% (34 cases); dielectric constant κ 3% low and 37% (76 cases); Tauc gap 13% low and 23% (31 cases, and 1 with no value). Over amorphous materials of all sorts, they were 1% high and 2% for 50 bond lengths, and 1% high and 13% for 53 coordination numbers. No formation energy or thermal conductivity was compared.", "properties": {"density": {"bar": "met", "least_change_taken_as_resolved": "12%"}, "Young's modulus": {"bar": "missed, with an error in a change of 21% (23% among films), against a bar of 11% and 64% for predicting no change", "least_change_taken_as_resolved": "26%"}, "refractive index": {"bar": "missed, with an error in a change of 4.1% among films, against a bar of 3.5% and 19% for predicting no change", "least_change_taken_as_resolved": "7%"}, "dielectric constant κ": {"bar": "missed, with an error in a change of 37% (45% among films), against a bar of 15% and 90% for predicting no change", "least_change_taken_as_resolved": "57%"}, "Tauc gap": {"bar": "missed, with an error in a change of 23%, against a bar of 9% and 39% for predicting no change", "least_change_taken_as_resolved": "26%"}, "mean bond length": {"bar": "missed, with an error in a change of 2.7% among films, against a bar of 2% and 22% for predicting no change", "least_change_taken_as_resolved": "4%"}, "mean coordination number": {"bar": "missed, with an error in a change of 13% (15% among films), against a bar of 10% and 69% for predicting no change", "least_change_taken_as_resolved": "17%"}}}, "known_limit": "In the comparison with measurements, five of nine films with much La or Zr had a calculated κ of 1.6 to 1.8 times the measured one, though two of LaLuO₃ had a third too little. So a rise in κ that comes from adding either may not be real.", "atoms_in_the_cell": {"Hf": 12, "N": 24, "O": 40, "Zr": 26}, "density_g_per_cm3": 6.849, "youngs_modulus_gpa": 146.57, "mean_coordination": 6.105, "mean_bond_length_angstrom": 2.143, "formation_energy_ev_per_atom": -2.874, "static_dielectric_constant": 25.019, "refractive_index": 2.461, "tauc_gap_ev": 3.078, "bulk_modulus_gpa": 121.806, "shear_modulus_gpa": 56.397, "electronic_dielectric_constant": 5.681, "hse06_gap_between_levels_at_gamma_ev": 3.356, "failures": [], "structure_from_the_learned_potential": {"cubic_cell_side_angstrom": 10.988, "positions_angstrom": {"Hf": [[2.805, 9.774, 1.769], [2.49, 10.856, 6.456], [2.191, 6.744, 0.831], [8.499, 7.835, 1.074], [7.865, 1.785, 6.939], [7.964, 10.486, 10.061], [1.801, 4.717, 3.482], [2.648, 3.939, 6.362], [0.166, 2.172, 5.687], [5.539, 7.543, 2.274], [10.831, 5.588, 6.676], [5.516, 4.565, 7.556]], "N": [[7.099, 0.801, 0.368], [2.778, 2.847, 3.277], [5.566, 2.044, 2.846], [6.282, 6.088, 8.812], [3.108, 8.988, 6.039], [9.248, 8.586, 5.357], [9.1, 6.271, 7.64], [9.627, 8.75, 2.612], [5.574, 3.716, 0.269], [7.164, 3.378, 8.217], [1.488, 9.147, 3.364], [3.134, 6.599, 9.973], [3.56, 4.43, 8.129], [5.569, 5.329, 2.842], [6.936, 9.105, 1.913], [2.807, 5.607, 5.044], [0.916, 6.66, 8.204], [0.858, 3.699, 7.564], [9.372, 9.116, 10.69], [0.906, 0.086, 1.402], [3.841, 8.032, 1.23], [0.412, 4.151, 5.027], [6.642, 6.719, 0.678], [4.654, 3.74, 5.69]], "O": [[2.313, 1.908, 5.889], [3.212, 10.775, 8.26], [1.245, 1.094, 9.446], [8.111, 3.416, 2.7], [0.084, 3.97, 2.37], [9.693, 0.595, 9.736], [6.264, 9.307, 9.793], [4.175, 10.175, 3.186], [10.161, 4.288, 9.384], [0.994, 5.248, 0.04], [8.918, 0.343, 3.143], [4.283, 7.591, 4.04], [9.18, 5.915, 2.173], [0.491, 10.906, 5.822], [9.205, 5.858, 4.944], [6.526, 2.009, 5.511], [6.19, 9.141, 6.74], [0.298, 1.526, 3.697], [6.255, 5.963, 6.172], [3.01, 5.137, 1.809], [9.052, 2.712, 5.131], [7.224, 0.448, 8.325], [8.688, 8.856, 8.006], [9.243, 6.419, 10.531], [10.832, 2.64, 0.259], [8.426, 0.108, 5.788], [0.855, 8.042, 10.689], [9.928, 1.621, 7.324], [2.729, 2.483, 0.464], [1.04, 6.556, 2.819], [4.086, 0.206, 0.869], [4.253, 8.504, 8.642], [6.438, 10.828, 3.965], [0.514, 7.132, 5.515], [8.188, 3.91, 10.897], [4.423, 0.282, 5.856], [2.388, 9.924, 10.491], [6.681, 8.04, 4.458], [0.347, 9.413, 8.443], [4.963, 1.229, 9.328]], "Zr": [[6.541, 2.377, 10.153], [9.577, 4.247, 3.836], [8.039, 9.54, 3.823], [2.261, 8.277, 8.978], [5.007, 9.385, 4.991], [10.967, 10.506, 3.142], [10.301, 7.276, 3.803], [2.288, 7.742, 4.706], [7.714, 7.542, 6.475], [5.21, 7.288, 10.03], [1.127, 2.151, 1.82], [6.939, 4.782, 1.426], [7.567, 1.736, 3.791], [10.148, 4.587, 0.51], [8.102, 5.151, 9.118], [5.838, 0.027, 1.865], [9.8, 10.023, 6.712], [4.455, 2.001, 4.62], [3.158, 0.873, 10.15], [10.108, 7.667, 9.108], [4.148, 3.405, 1.726], [1.824, 5.059, 9.125], [4.91, 5.615, 4.696], [10.729, 2.368, 9.112], [5.324, 10.233, 8.238], [0.218, 10.3, 10.454]]}}, "structure_relaxed_by_dft": {"cubic_cell_side_angstrom": 11.0, "positions_angstrom": {"Hf": [[2.899, 9.747, 1.691], [2.447, 10.815, 6.425], [2.14, 6.747, 0.834], [8.559, 7.899, 1.1], [7.864, 1.794, 6.952], [8.011, 10.509, 10.11], [1.762, 4.718, 3.483], [2.647, 3.907, 6.386], [0.152, 2.146, 5.656], [5.525, 7.716, 2.333], [10.828, 5.577, 6.714], [5.521, 4.597, 7.573]], "N": [[7.182, 0.873, 0.371], [2.804, 2.885, 3.324], [5.577, 2.063, 2.836], [6.293, 6.107, 8.837], [3.097, 8.911, 6.142], [9.204, 8.577, 5.394], [9.121, 6.293, 7.694], [9.705, 8.778, 2.67], [5.561, 3.773, 0.268], [7.172, 3.388, 8.236], [1.679, 9.265, 3.376], [3.118, 6.593, 9.97], [3.572, 4.415, 8.141], [5.46, 5.327, 2.819], [7.066, 9.205, 1.844], [2.761, 5.577, 5.075], [0.907, 6.651, 8.208], [0.849, 3.749, 7.613], [9.445, 9.14, 10.708], [0.945, 0.082, 1.366], [3.822, 7.951, 1.164], [0.347, 4.142, 5.03], [6.662, 6.8, 0.758], [4.665, 3.75, 5.725]], "O": [[2.214, 1.897, 5.977], [3.31, 10.86, 8.189], [1.277, 1.121, 9.427], [8.077, 3.444, 2.739], [0.051, 3.964, 2.38], [9.731, 0.587, 9.722], [6.295, 9.339, 9.87], [4.515, 9.749, 2.939], [10.081, 4.242, 9.411], [0.936, 5.264, 0.02], [8.964, 0.378, 3.149], [4.253, 7.541, 4.114], [9.21, 5.948, 2.249], [0.446, 10.869, 5.783], [9.127, 5.853, 5.033], [6.486, 1.951, 5.563], [6.184, 9.17, 6.719], [0.334, 1.521, 3.674], [6.242, 6.008, 6.175], [2.906, 5.114, 1.78], [9.013, 2.706, 5.157], [7.276, 0.419, 8.335], [8.691, 8.855, 8.049], [9.254, 6.442, 10.566], [10.829, 2.628, 0.251], [8.432, 0.112, 5.747], [0.878, 8.075, 10.687], [9.942, 1.61, 7.31], [2.718, 2.504, 0.448], [1.037, 6.617, 2.87], [4.086, 0.259, 0.91], [4.298, 8.507, 8.694], [6.457, 10.881, 3.938], [0.468, 7.127, 5.518], [8.163, 3.95, 10.963], [4.199, 0.214, 5.492], [2.447, 9.938, 10.453], [6.656, 8.097, 4.331], [0.383, 9.422, 8.428], [5.02, 1.231, 9.378]], "Zr": [[6.569, 2.425, 10.182], [9.532, 4.26, 3.879], [8.07, 9.612, 3.847], [2.294, 8.259, 8.942], [4.988, 9.331, 5.012], [0.052, 10.499, 3.123], [10.238, 7.24, 3.837], [2.258, 7.719, 4.733], [7.743, 7.508, 6.518], [5.205, 7.273, 10.1], [1.109, 2.143, 1.779], [6.899, 4.846, 1.476], [7.583, 1.724, 3.835], [10.119, 4.567, 0.528], [8.116, 5.171, 9.161], [5.912, 0.06, 1.83], [9.771, 10.038, 6.739], [4.456, 2.049, 4.565], [3.183, 0.89, 10.131], [10.144, 7.678, 9.14], [4.134, 3.447, 1.707], [1.847, 5.054, 9.147], [4.884, 5.596, 4.704], [10.739, 2.363, 9.097], [5.379, 10.216, 8.305], [0.262, 10.316, 10.433]]}}, "run_times": ["melt and quench on the learned potential PET-MAD-S 1.6 (with VASP's single points, to correct its pressure), 6 runs (99 to 102 atoms): 8,343 to 12,632 s each on 4 vCPUs (AMD EPYC).", "r²SCAN+rVV10 relaxation in VASP, 6 runs (99 to 102 atoms): 433 to 1,970 s each on 16 vCPUs (AMD EPYC, Intel Xeon).", "r²SCAN response to a field in VASP, 4 runs (99 to 102 atoms): 1,066 to 2,966 s each on 16 vCPUs (AMD EPYC, Intel Xeon).", "r²SCAN+rVV10 force constants in VASP, 4 runs (99 to 102 atoms): 770 to 927 s each on 16 vCPUs (AMD EPYC).", "r²SCAN+rVV10 elastic constants in VASP, 6 runs (99 to 102 atoms): 806 to 2,404 s each on 16 vCPUs (AMD EPYC, Intel Xeon).", "HSE06 levels in VASP, 4 runs (99 to 102 atoms): 327 to 380 s each on 16 vCPUs (AMD EPYC).", "r²SCAN optical spectrum in VASP, 4 runs (99 to 102 atoms): 482 to 1,195 s each on 16 vCPUs (AMD EPYC, Intel Xeon)."]}